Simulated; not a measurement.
{"series": "Ru on Nb's site in different crystals", "what_changes": "the host, in order of its band gap", "about": "These values are gathered from the members' own records, and the series may have further members that aren't given here. A pair of members is compared in the methods that have both. The methods disagree on it if two put it in opposite orders, each by more than any stated margin, and it's otherwise too close to tell if one is within that margin. Signs are counted likewise. A percentage is null where the mean size is within the margin. Agreement between methods doesn't show that they're right.", "quantities": [{"quantity": "the donor level, at which it stops being positive, in eV below the conduction-band bottom", "methods_and_checks": ["Each member is one guest atom in a supercell at one k-point, corrected for the cell's size, and usually by a larger cell in r²SCAN, which in narrow gaps has four. With VASP its structures were searched for in PBEsol and relaxed in r²SCAN, with rVV10 where that is named. The hybrids HSE06 and DD-RSH-CAM, in our DFT code, start mainly from those and from each other's, and r²SCAN's levels are set against HSE06's band edges, so the three aren't independent. Spin–orbit coupling is left out. Where an element has several sites, members may be on different ones. A value that isn't settled is left out, and the members' own records have further doubts. On 104 measured levels r²SCAN was 14% of the gap off on average, which passed our mark. It missed on 3d metals on a site and in Ge. On 105 measured levels HSE06 was 13% of the gap off on average, which passed our mark. It missed on 3d metals on a site, on interstitials and in Ge. On 98 measured levels DD-RSH-CAM was 16% of the gap off on average, which passed our mark. It missed on 3d metals on a site, on interstitials, in Ge, on single acceptors, on interstitial hydrogen and on 3d metals. The tests of the method as it's run here weren't blind: the calculation, and our rules for which values count, were refined after results on those cases had been seen, though nothing was fitted to them. In earlier blind tests against measurement, all three passed our mark on hydrogen and missed it on single donors, and r²SCAN passed it on 3d metals and missed it on single acceptors. A level in the gap is never negative, so the tally of signs says nothing here."], "members": [{"member": "Nb2O5 (C2/c)", "r²SCAN": 2.54, "HSE06": 2.82, "DD-RSH-CAM": 3.18}, {"member": "LiNbO3 (R3c)", "r²SCAN": 3.31, "HSE06": 3.65, "DD-RSH-CAM": 4.13}], "agreement": {"margin": 0.05, "all methods": {"on_each_member's_sign": {"agree": 2, "disagree": 0}, "on_each_pair's_order": {"agree": 1, "disagree": 0}}, "HSE06 against r²SCAN": {"on_each_member's_sign": {"agree": 2, "disagree": 0}, "on_each_pair's_order": {"agree": 1, "disagree": 0}, "mean_difference": 0.31, "mean_absolute_difference_as_percent_of_the_mean_size": 10.6, "mean_absolute_difference_in_changes_between_members_as_percent_of_their_mean_size": 7.8}, "DD-RSH-CAM against r²SCAN": {"on_each_member's_sign": {"agree": 2, "disagree": 0}, "on_each_pair's_order": {"agree": 1, "disagree": 0}, "mean_difference": 0.73, "mean_absolute_difference_as_percent_of_the_mean_size": 25.0, "mean_absolute_difference_in_changes_between_members_as_percent_of_their_mean_size": 23.4}}}, {"quantity": "the acceptor level, at which it turns negative, in eV above the valence-band top", "methods_and_checks": ["Each member is one guest atom in a supercell at one k-point, corrected for the cell's size, and usually by a larger cell in r²SCAN, which in narrow gaps has four. With VASP its structures were searched for in PBEsol and relaxed in r²SCAN, with rVV10 where that is named. The hybrids HSE06 and DD-RSH-CAM, in our DFT code, start mainly from those and from each other's, and r²SCAN's levels are set against HSE06's band edges, so the three aren't independent. Spin–orbit coupling is left out. Where an element has several sites, members may be on different ones. A value that isn't settled is left out, and the members' own records have further doubts. On 104 measured levels r²SCAN was 14% of the gap off on average, which passed our mark. It missed on 3d metals on a site and in Ge. On 105 measured levels HSE06 was 13% of the gap off on average, which passed our mark. It missed on 3d metals on a site, on interstitials and in Ge. On 98 measured levels DD-RSH-CAM was 16% of the gap off on average, which passed our mark. It missed on 3d metals on a site, on interstitials, in Ge, on single acceptors, on interstitial hydrogen and on 3d metals. The tests of the method as it's run here weren't blind: the calculation, and our rules for which values count, were refined after results on those cases had been seen, though nothing was fitted to them. In earlier blind tests against measurement, all three passed our mark on hydrogen and missed it on single donors, and r²SCAN passed it on 3d metals and missed it on single acceptors. A level in the gap is never negative, so the tally of signs says nothing here."], "members": [{"member": "Nb2O5 (C2/c)", "r²SCAN": 2.64, "HSE06": 2.31, "DD-RSH-CAM": 2.73}, {"member": "LiNbO3 (R3c)", "r²SCAN": 3.19, "HSE06": 2.94, "DD-RSH-CAM": 3.49}], "agreement": {"margin": 0.05, "all methods": {"on_each_member's_sign": {"agree": 2, "disagree": 0}, "on_each_pair's_order": {"agree": 1, "disagree": 0}}, "HSE06 against r²SCAN": {"on_each_member's_sign": {"agree": 2, "disagree": 0}, "on_each_pair's_order": {"agree": 1, "disagree": 0}, "mean_difference": -0.29, "mean_absolute_difference_as_percent_of_the_mean_size": 9.9, "mean_absolute_difference_in_changes_between_members_as_percent_of_their_mean_size": 14.5}, "DD-RSH-CAM against r²SCAN": {"on_each_member's_sign": {"agree": 2, "disagree": 0}, "on_each_pair's_order": {"agree": 1, "disagree": 0}, "mean_difference": 0.195, "mean_absolute_difference_as_percent_of_the_mean_size": 6.7, "mean_absolute_difference_in_changes_between_members_as_percent_of_their_mean_size": 38.2}}}, {"quantity": "formation energy from the elements at 0 K, with the Fermi level in mid-gap, in eV", "methods_and_checks": ["The guest comes from its element at 0 K, and any atom that it replaces returns to its own, so no compound limits their chemical potentials. The Fermi level is in the middle of HSE06's gap, and each method has its own lowest charge there. The elements have r²SCAN's structures and magnetic orders in each method, but for weak moments and moves worth under 0.05 eV, and any change that r²SCAN found in a larger supercell is added in each. Unless it's noted otherwise, the r²SCAN and rev-vdW-DF2 values are VASP's, shifted by our DFT code's difference from it on single points in r²SCAN. The HSE06 value comes from the same code and supercells as its levels, with no dispersion forces. The rev-vdW-DF2 value comes from single points in VASP on r²SCAN's structures and spins, at each charge within 0.5 eV of the lowest in r²SCAN. HSE06's and rev-vdW-DF2's formation energies haven't been checked against measurements."], "members": [{"member": "Nb2O5 (C2/c)", "note": "HSE06's value rests on elemental Nb and Ru, and a hybrid is poorly suited to a metal with partly filled d bands. The shift of VASP's values is 0.55 eV upwards.", "r²SCAN": 7.0, "HSE06": 7.1, "rev-vdW-DF2": 7.0}, {"member": "LiNbO3 (R3c)", "note": "HSE06's value rests on elemental Nb and Ru, and a hybrid is poorly suited to a metal with partly filled d bands. The shift of VASP's values is 0.51 eV upwards.", "r²SCAN": 6.93, "HSE06": 7.03, "rev-vdW-DF2": 6.96}], "agreement": {"margin": 0.1, "all methods": {"on_each_member's_sign": {"agree": 2, "disagree": 0}, "on_each_pair's_order": {"agree": 0, "disagree": 0, "too_close_to_tell": 1}}, "HSE06 against r²SCAN": {"on_each_member's_sign": {"agree": 2, "disagree": 0}, "on_each_pair's_order": {"agree": 0, "disagree": 0, "too_close_to_tell": 1}, "mean_difference": 0.1, "mean_absolute_difference_as_percent_of_the_mean_size": 1.4, "mean_absolute_difference_in_changes_between_members_as_percent_of_their_mean_size": null}, "rev-vdW-DF2 against r²SCAN": {"on_each_member's_sign": {"agree": 2, "disagree": 0}, "on_each_pair's_order": {"agree": 0, "disagree": 0, "too_close_to_tell": 1}, "mean_difference": 0.015, "mean_absolute_difference_as_percent_of_the_mean_size": 0.2, "mean_absolute_difference_in_changes_between_members_as_percent_of_their_mean_size": null}}}]}